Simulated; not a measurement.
{"formula": "IF7", "space_group": "Aea2", "property": "electric field gradients and quadrupole couplings", "method": {"name": "r²SCAN+rVV10", "program": "dft", "known_error": "In our tests on 74 crystals, 83 quadrupole couplings of various elements lay typically 10% from the measured ones, and within 25% four times in five, though small ones can be far off."}, "notes": ["The gradients are for atoms at rest. Vzz is the tensor's principal value of largest size. A coupling is the size of eQVzz/h, for the isotope's tabulated quadrupole moment Q (Stone, IAEA, INDC(NDS)-0833, 2021). A site's number counts its element's sites in the structure's order.", "Spin–orbit coupling is left out, which can move the gradients at and beside I. In our tests it moved some heavy elements' by next to nothing, and Bi's in Bi₂Se₃ by over half.", "The remaining notes are on the crystal's structure and ground state.", "In a crystal of molecules, the gap in r²SCAN+rVV10 was typically 35 to 45% narrower than by G₀W₀ in our tests."], "values": {"sites": {"I": {"Vzz_1e21_V_per_m2": 5.42, "asymmetry": 0.18, "Vzz_axis": "towards a neighbouring F", "isotope": "127I", "quadrupole_coupling_size_MHz": 90.2, "highest_NQR_line_MHz": 26.9}, "F1": {"Vzz_1e21_V_per_m2": 25.3, "asymmetry": 0.27}, "F2": {"Vzz_1e21_V_per_m2": 25.7, "asymmetry": 0.26}, "F3": {"Vzz_1e21_V_per_m2": 25.4, "asymmetry": 0.26}, "F4": {"Vzz_1e21_V_per_m2": 25.0, "asymmetry": 0.13}}}, "structure": {"cell": {"a": 8.797, "b": 8.452, "c": 5.93}, "sites": [["I", "4a", 0, 0, 0], ["F", "4a", 0, 0, 0.3152], ["F", "8b", 0.1004, 0.08, 0.745], ["F", "8b", 0.1044, 0.1825, 0.0907], ["F", "8b", 0.1676, 0.3736, 0.5114]], "relaxed_in": "r²SCAN+rVV10", "starting_structure": "a calculated one from the Materials Project"}, "ground_state": {"method": "r²SCAN+rVV10", "program": "dft", "energy_above_hull_meV_per_atom": 0, "magnetic_order": "none"}, "notes_on_the_results": {"notes": ["By Löwdin's projections, I's p orbital along the axis of Vzz holds 0.70 electrons, and the two across it 0.71 each on average. These counts move charge from anions to cations, so they compare only between sites with like neighbours, and to about 0.03 electron. In our tests an imbalance of under 0.2 electron followed the gradient poorly."]}, "run_times": {"this_property": ["r²SCAN+rVV10 single point with electric field gradients (16 atoms, 180 k-points): 41 s on 4 vCPUs (Intel Xeon).", "r²SCAN+rVV10 single point (16 atoms, 180 k-points): 55 s on 4 vCPUs (Intel Xeon).", "Together these used 6.4 vCPU-minutes."]}}